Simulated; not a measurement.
{"material": "amorphous HfO₂ on monolayer MoTe₂", "family": "amorphous insulators on monolayer channels", "design": {"channel": "MoTe2", "host": "Hf", "guest": null, "share": 0.3, "nitrogen": 0}, "what": "one periodic stack of amorphous HfO₂ and monolayer MoTe₂, with two interfaces", "formula": "Hf45Mo12H8O94Te24", "method": "A stack is periodic, with one perfect trigonal prismatic sheet of 12 formula units between the two faces of a film of the insulator. The film was melted and quenched alone by the learned potential PET-MAD, with every mass set to 25 u, and four hydrogens on each face, which extra anions balance (two H₂O in an oxide). Restraints kept it within 21 Å, the anions apart, and each hydrogen on an anion near its face. That potential, with D3's dispersion, laid the sheet on the film and set the stack's height. Then r²SCAN+rVV10 relaxed its atoms for up to about eight steps at Γ, and r²SCAN at one other k-point lined up the sheet and the film's middle by the potentials at their atoms. The insulator's edges are medians over 6 cells of the glass alone, which PET-MAD quenched and r²SCAN relaxed. They are from PBE0 with 1/ε∞ of exact exchange, in one snapshot of PET-MAD's zero-point and 300 K vibrations. The sheet is cut from the 2H crystal, as r²SCAN+rVV10 relaxes that. Its edges are the free sheet's in HSE06, each moved as spin–orbit coupling moves r²SCAN's. The code is our DFT code, but for the crystal, the spin–orbit shifts and the glass's ε∞, which are VASP's.", "check_against_measurements": {"summary": "This method failed its check, against 20 barriers for holes by photoemission on MoS₂ and WS₂ of one or more layers. A change of insulator was 1.31 eV off (root mean square), where 0.5 was allowed and predicting no change gives 1.28. The values were 1.0 eV off, and the worst, one each of TiO₂ and ZnO, 2.5 eV. Three changes of channel on silica were 0.95 eV off, against 0.57. Six conduction edges by internal photoemission were from 0.4 eV too low to 1.4 eV too high. These figures are from before hydrogen was tethered to the anions in the melt. The channel's gap, which the barrier for electrons subtracts, is unchecked, as are the density, the permittivity and the bonds.", "properties": {}}, "caveats": ["The barriers rest on the dipoles of the film's faces, which the potential and the assumed amount of hydrogen set, and the standard errors leave that out. The potential feels no long-range field, and nothing keeps a film unpolarised. So a stack's barriers are for the film's middle, between faces whose own can differ by 2 eV. An insulator that is grown on a sheet may meet it quite differently, and its screening of the sheet's gap isn't included.", "A stack has a gap if r²SCAN gives it over 0.3 eV at its one k-point. The others are averaged in, and the mean is unsound if they are the majority.", "By our own rule, a cell is partly crystallised if its cations' strongest Bragg peak is over half a perfect crystal's. Glassy ones have 0.15 to 0.4 of it, and some lie between.", "The hybrid's gaps of these glasses can miss those of real films by about 2 eV either way. Silica's is 9.9 eV against a measured 8.9 (Afanas'ev and Stesmans, 2000).", "The quick quench leaves defects in some films, such as molecules of water, or silicon with under four anions."], "this_stack": {"electron_barrier_ev": 1.629, "hole_barrier_ev": 3.23, "r2scan_gap_at_one_k_point_ev": 1.503}, "mean_of_all_stacks": {"electron_barrier_ev": 1.716, "hole_barrier_ev": 3.143, "percent_with_a_gap": 100.0}, "partly_crystallised": false, "strongest_bragg_peak_of_the_cations": 0.274, "closest_pair_across_without_hydrogen": {"atoms": "Te–O", "angstrom": 3.08}, "hydrogens_on_no_anion": 0, "quench_ps": 13.8, "structure_from_learned_potential": {"lattice_angstrom": [[12.271, 0.0, 0.0], [-6.135, 10.627, 0.0], [0.0, 0.0, 25.508]], "sites_fractional": [["Mo", 0.1711, 0.6784, 0.058], ["Te", 0.8372, 0.3444, 0.9873], ["Te", 0.841, 0.3482, 0.1268], ["Mo", 0.3386, 0.0119, 0.0595], ["Te", 0.0053, 0.6799, 0.9874], ["Te", 0.0041, 0.677, 0.1287], ["Mo", 0.1698, 0.1775, 0.0582], ["Te", 0.8381, 0.844, 0.988], ["Te", 0.8371, 0.8454, 0.129], ["Mo", 0.3377, 0.5115, 0.0576], ["Te", 0.0045, 0.1758, 0.9863], ["Te", 0.004, 0.1792, 0.1284], ["Mo", 0.5047, 0.8454, 0.0589], ["Te", 0.1719, 0.5124, 0.9869], ["Te", 0.1701, 0.5104, 0.1275], ["Mo", 0.5063, 0.3471, 0.059], ["Te", 0.1713, 0.0098, 0.9893], ["Te", 0.1707, 0.0123, 0.1291], ["Mo", 0.6712, 0.6783, 0.0584], ["Te", 0.3381, 0.3437, 0.9877], ["Te", 0.3371, 0.3449, 0.1281], ["Mo", 0.8381, 0.0118, 0.0582], ["Te", 0.5048, 0.6791, 0.988], ["Te", 0.5035, 0.6773, 0.1286], ["Mo", 0.673, 0.1787, 0.0589], ["Te", 0.3384, 0.846, 0.9884], ["Te", 0.3373, 0.8439, 0.129], ["Mo", 0.838, 0.5132, 0.0572], ["Te", 0.5068, 0.1802, 0.9901], ["Te", 0.5065, 0.1798, 0.1293], ["Mo", 0.0039, 0.8445, 0.0591], ["Te", 0.6702, 0.5119, 0.9872], ["Te", 0.6732, 0.5131, 0.1288], ["Mo", 0.0052, 0.344, 0.0567], ["Te", 0.6708, 0.0113, 0.988], ["Te", 0.6724, 0.0123, 0.1293], ["Hf", 0.8957, 0.0684, 0.6212], ["O", 0.9797, 0.8027, 0.5346], ["O", 0.7557, 0.5546, 0.4966], ["Hf", 0.8019, 0.2497, 0.5837], ["Hf", 0.3116, 0.2213, 0.4023], ["O", 0.5077, 0.9365, 0.6187], ["O", 0.8071, 0.6722, 0.7398], ["O", 0.1294, 0.7812, 0.3593], ["O", 0.2992, 0.725, 0.5598], ["Hf", 0.9463, 0.2662, 0.7623], ["O", 0.274, 0.4218, 0.2557], ["O", 0.8679, 0.8953, 0.8522], ["O", 0.1433, 0.5044, 0.6083], ["Hf", 0.6434, 0.234, 0.3836], ["O", 0.3118, 0.0654, 0.4235], ["Hf", 0.8618, 0.4717, 0.4831], ["Hf", 0.0808, 0.9374, 0.6078], ["O", 0.1364, 0.6881, 0.6561], ["O", 0.976, 0.9994, 0.5669], ["Hf", 0.6652, 0.9716, 0.3922], ["Hf", 0.1435, 0.1906, 0.5315], ["O", 0.823, 0.1144, 0.549], ["O", 0.2979, 0.864, 0.705], ["O", 0.6252, 0.1703, 0.5539], ["Hf", 0.1267, 0.3619, 0.6567], ["O", 0.8698, 0.1108, 0.8118], ["O", 0.7021, 0.3606, 0.4449], ["O", 0.8009, 0.6151, 0.8338], ["O", 0.6356, 0.8166, 0.3561], ["O", 0.3422, 0.0296, 0.8988], ["O", 0.5141, 0.4249, 0.7059], ["Hf", 0.9185, 0.9072, 0.4927], ["Hf", 0.2527, 0.4465, 0.4521], ["O", 0.5279, 0.5505, 0.4638], ["O", 0.376, 0.6208, 0.4957], ["O", 0.7817, 0.0759, 0.3182], ["Hf", 0.7704, 0.7532, 0.8068], ["O", 0.1201, 0.0025, 0.4809], ["Hf", 0.5056, 0.518, 0.6393], ["O", 0.6688, 0.2714, 0.6432], ["Hf", 0.5849, 0.7239, 0.4957], ["O", 0.1892, 0.0264, 0.6755], ["O", 0.5291, 0.2172, 0.8399], ["O", 0.9347, 0.7657, 0.6327], ["O", 0.4289, 0.1822, 0.5177], ["O", 0.2684, 0.2766, 0.4663], ["Hf", 0.8768, 0.2847, 0.3169], ["O", 0.2645, 0.6123, 0.3282], ["O", 0.5876, 0.6857, 0.6838], ["Hf", 0.6797, 0.4251, 0.6773], ["O", 0.935, 0.3461, 0.6367], ["O", 0.2193, 0.8988, 0.5817], ["O", 0.2293, 0.6181, 0.4308], ["O", 0.7049, 0.0802, 0.4608], ["Hf", 0.8263, 0.662, 0.565], ["O", 0.7496, 0.7574, 0.5352], ["Hf", 0.8071, 0.7828, 0.68], ["O", 0.3834, 0.7089, 0.6635], ["O", 0.7384, 0.8377, 0.4486], ["O", 0.3064, 0.1715, 0.7595], ["O", 0.2081, 0.8357, 0.4625], ["Hf", 0.3106, 0.8335, 0.6261], ["O", 0.8887, 0.9002, 0.3194], ["O", 0.3876, 0.3407, 0.8326], ["Hf", 0.3649, 0.3646, 0.7534], ["O", 0.0343, 0.243, 0.3128], ["O", 0.0709, 0.2257, 0.5998], ["O", 0.2254, 0.108, 0.57], ["O", 0.2272, 0.294, 0.6994], ["O", 0.3861, 0.5313, 0.758], ["Hf", 0.6006, 0.0746, 0.6773], ["O", 0.0734, 0.3494, 0.4383], ["O", 0.979, 0.1863, 0.6944], ["O", 0.6159, 0.0385, 0.8239], ["O", 0.9453, 0.8475, 0.419], ["O", 0.8601, 0.2686, 0.2391], ["Hf", 0.9918, 0.5291, 0.631], ["O", 0.0376, 0.4562, 0.3297], ["Hf", 0.1791, 0.6576, 0.732], ["O", 0.9725, 0.9794, 0.6665], ["O", 0.7217, 0.3032, 0.3177], ["O", 0.29, 0.9778, 0.7966], ["O", 0.0447, 0.6471, 0.7742], ["O", 0.5246, 0.1286, 0.7365], ["Hf", 0.2808, 0.0106, 0.5098], ["Hf", 0.4965, 0.2084, 0.5876], ["Hf", 0.9769, 0.0713, 0.3447], ["O", 0.8596, 0.3612, 0.7963], ["Hf", 0.3323, 0.0382, 0.7186], ["Hf", 0.1122, 0.6172, 0.3761], ["O", 0.8675, 0.0591, 0.4025], ["O", 0.2841, 0.3884, 0.377], ["Hf", 0.3324, 0.7701, 0.4811], ["Hf", 0.8583, 0.5459, 0.7769], ["O", 0.1759, 0.1204, 0.8725], ["O", 0.9743, 0.5621, 0.4274], ["Hf", 0.657, 0.2276, 0.7923], ["O", 0.6827, 0.3882, 0.7538], ["O", 0.8682, 0.5132, 0.6876], ["O", 0.8034, 0.8839, 0.7449], ["O", 0.2201, 0.3961, 0.5294], ["O", 0.7522, 0.8842, 0.6327], ["Hf", 0.3064, 0.5595, 0.5714], ["O", 0.0913, 0.2328, 0.7865], ["O", 0.5649, 0.0518, 0.3733], ["Hf", 0.5984, 0.0041, 0.5214], ["O", 0.3201, 0.453, 0.6305], ["Hf", 0.5651, 0.8063, 0.6276], ["O", 0.602, 0.8575, 0.5501], ["Hf", 0.3364, 0.1402, 0.8416], ["O", 0.5876, 0.9104, 0.7129], ["Hf", 0.0173, 0.0706, 0.8353], ["Hf", 0.7739, 0.7838, 0.3753], ["O", 0.8234, 0.2558, 0.3961], ["Hf", 0.1025, 0.11, 0.7185], ["O", 0.7126, 0.6017, 0.3787], ["O", 0.095, 0.4565, 0.7204], ["Hf", 0.1903, 0.4176, 0.3193], ["Hf", 0.4665, 0.71, 0.7431], ["O", 0.4185, 0.954, 0.5123], ["O", 0.5024, 0.3133, 0.3919], ["O", 0.5338, 0.3777, 0.6092], ["O", 0.7538, 0.1067, 0.6384], ["Hf", 0.7132, 0.9732, 0.7763], ["O", 0.6083, 0.7772, 0.8008], ["O", 0.5187, 0.8456, 0.4555], ["O", 0.9913, 0.112, 0.4851], ["O", 0.8955, 0.5279, 0.5671], ["O", 0.7486, 0.1481, 0.7401], ["O", 0.0517, 0.9938, 0.7773], ["O", 0.8853, 0.3325, 0.5122], ["O", 0.3278, 0.7185, 0.7764], ["Hf", 0.9009, 0.2039, 0.4613], ["O", 0.4272, 0.0765, 0.6448], ["Hf", 0.1339, 0.9098, 0.4083], ["O", 0.7085, 0.5929, 0.6351], ["O", 0.1437, 0.0865, 0.3673], ["O", 0.5066, 0.6387, 0.5817], ["Hf", 0.6243, 0.4795, 0.4327], ["H", 0.7885, 0.273, 0.2267], ["H", 0.353, 0.6693, 0.3335], ["H", 0.7432, 0.042, 0.2847], ["H", 0.2867, 0.3888, 0.2236], ["H", 0.427, 0.0455, 0.9009], ["H", 0.5418, 0.9902, 0.8447], ["H", 0.3727, 0.3849, 0.8602], ["H", 0.2851, 0.904, 0.8119]]}, "structure_after_r2scan": {"lattice_angstrom": [[12.271, 0.0, 0.0], [-6.135, 10.627, 0.0], [0.0, 0.0, 25.508]], "sites_fractional": [["Mo", 0.1723, 0.704, 0.0651], ["Te", 0.8542, 0.3867, 0.9999], ["Te", 0.8557, 0.3897, 0.1269], ["Mo", 0.3549, 0.0691, 0.0661], ["Te", 0.0224, 0.7223, 0.9911], ["Te", 0.02, 0.7184, 0.1384], ["Mo", 0.1726, 0.205, 0.0648], ["Te", 0.8556, 0.8867, 0.0009], ["Te", 0.8536, 0.8859, 0.1296], ["Mo", 0.354, 0.5675, 0.0642], ["Te", 0.0206, 0.2176, 0.9908], ["Te", 0.0212, 0.2203, 0.1383], ["Mo", 0.5344, 0.8852, 0.0654], ["Te", 0.1876, 0.5537, 0.9909], ["Te", 0.187, 0.5515, 0.1379], ["Mo", 0.5374, 0.3876, 0.0644], ["Te", 0.1881, 0.0523, 0.9928], ["Te", 0.1875, 0.0545, 0.1392], ["Mo", 0.6724, 0.7051, 0.0646], ["Te", 0.3544, 0.3858, 0.9999], ["Te", 0.3553, 0.3867, 0.1274], ["Mo", 0.8545, 0.0675, 0.0651], ["Te", 0.5208, 0.7207, 0.9911], ["Te", 0.5199, 0.7183, 0.1382], ["Mo", 0.6735, 0.2056, 0.0649], ["Te", 0.3541, 0.8866, 0.0024], ["Te", 0.3531, 0.8858, 0.1299], ["Mo", 0.8544, 0.5697, 0.0637], ["Te", 0.521, 0.2197, 0.992], ["Te", 0.5233, 0.2221, 0.1387], ["Mo", 0.0362, 0.8867, 0.0659], ["Te", 0.6873, 0.5542, 0.9903], ["Te", 0.6886, 0.554, 0.1378], ["Mo", 0.0359, 0.386, 0.064], ["Te", 0.6869, 0.0521, 0.992], ["Te", 0.6871, 0.0522, 0.1381], ["Hf", 0.8924, 0.059, 0.6198], ["O", 0.9747, 0.7908, 0.5329], ["O", 0.7513, 0.544, 0.4948], ["Hf", 0.7972, 0.2402, 0.5818], ["Hf", 0.3053, 0.2119, 0.3997], ["O", 0.5079, 0.9273, 0.6164], ["O", 0.8037, 0.6619, 0.7376], ["O", 0.1259, 0.7729, 0.3577], ["O", 0.2978, 0.7159, 0.5585], ["Hf", 0.941, 0.2548, 0.7605], ["O", 0.2716, 0.4041, 0.2568], ["O", 0.8574, 0.8869, 0.849], ["O", 0.1395, 0.4935, 0.6058], ["Hf", 0.6364, 0.2244, 0.3814], ["O", 0.3059, 0.0575, 0.4228], ["Hf", 0.8582, 0.4624, 0.4816], ["Hf", 0.0776, 0.9275, 0.6067], ["O", 0.1361, 0.6787, 0.653], ["O", 0.973, 0.9889, 0.5657], ["Hf", 0.6622, 0.9655, 0.3899], ["Hf", 0.1388, 0.1788, 0.5297], ["O", 0.8181, 0.104, 0.548], ["O", 0.2942, 0.8535, 0.7034], ["O", 0.6203, 0.1597, 0.5524], ["Hf", 0.1237, 0.3519, 0.6548], ["O", 0.866, 0.1025, 0.8108], ["O", 0.7012, 0.3524, 0.4421], ["O", 0.8001, 0.6069, 0.8315], ["O", 0.6306, 0.8075, 0.3564], ["O", 0.3347, 0.0258, 0.9004], ["O", 0.5091, 0.4123, 0.7043], ["Hf", 0.9134, 0.8955, 0.4916], ["Hf", 0.2463, 0.4358, 0.4505], ["O", 0.524, 0.5383, 0.4636], ["O", 0.3706, 0.6097, 0.4939], ["O", 0.779, 0.0662, 0.3158], ["Hf", 0.7655, 0.7424, 0.8048], ["O", 0.1146, 0.9917, 0.4804], ["Hf", 0.5014, 0.5067, 0.638], ["O", 0.6645, 0.2607, 0.6415], ["Hf", 0.5801, 0.7123, 0.494], ["O", 0.186, 0.015, 0.6743], ["O", 0.5252, 0.2099, 0.8365], ["O", 0.9311, 0.756, 0.6309], ["O", 0.4265, 0.1726, 0.5168], ["O", 0.2613, 0.2639, 0.4641], ["Hf", 0.8721, 0.2757, 0.3152], ["O", 0.259, 0.6033, 0.3257], ["O", 0.5855, 0.6756, 0.6818], ["Hf", 0.6764, 0.4149, 0.6756], ["O", 0.9313, 0.3366, 0.6344], ["O", 0.2135, 0.887, 0.5796], ["O", 0.224, 0.6073, 0.429], ["O", 0.7, 0.0664, 0.4601], ["Hf", 0.8222, 0.6511, 0.5635], ["O", 0.7436, 0.7443, 0.5343], ["Hf", 0.8035, 0.7727, 0.6783], ["O", 0.3822, 0.7007, 0.6618], ["O", 0.7343, 0.8271, 0.448], ["O", 0.3007, 0.1596, 0.7577], ["O", 0.2051, 0.8271, 0.4607], ["Hf", 0.3093, 0.8276, 0.6238], ["O", 0.8827, 0.8882, 0.3182], ["O", 0.3834, 0.3321, 0.8313], ["Hf", 0.3606, 0.3534, 0.7519], ["O", 0.0295, 0.2349, 0.3133], ["O", 0.0671, 0.2153, 0.5979], ["O", 0.2225, 0.0981, 0.5687], ["O", 0.2238, 0.2834, 0.6976], ["O", 0.382, 0.5202, 0.7521], ["Hf", 0.599, 0.0627, 0.6764], ["O", 0.0666, 0.3387, 0.4374], ["O", 0.9754, 0.1769, 0.6925], ["O", 0.61, 0.0285, 0.8216], ["O", 0.9405, 0.8359, 0.4182], ["O", 0.8605, 0.2619, 0.2379], ["Hf", 0.9888, 0.5195, 0.6293], ["O", 0.0319, 0.4469, 0.3288], ["Hf", 0.177, 0.6494, 0.7294], ["O", 0.9692, 0.9695, 0.6651], ["O", 0.7176, 0.2951, 0.3165], ["O", 0.2897, 0.9688, 0.7961], ["O", 0.0423, 0.6385, 0.7712], ["O", 0.5223, 0.1209, 0.7339], ["Hf", 0.2777, 0.0017, 0.5078], ["Hf", 0.4918, 0.197, 0.5869], ["Hf", 0.971, 0.0605, 0.3419], ["O", 0.8567, 0.3516, 0.794], ["Hf", 0.3296, 0.0274, 0.7177], ["Hf", 0.108, 0.608, 0.3741], ["O", 0.8649, 0.0469, 0.4006], ["O", 0.278, 0.3795, 0.3758], ["Hf", 0.3278, 0.7596, 0.4796], ["Hf", 0.8561, 0.5368, 0.7749], ["O", 0.1713, 0.1117, 0.8699], ["O", 0.9716, 0.5519, 0.4261], ["Hf", 0.6531, 0.218, 0.7907], ["O", 0.6809, 0.3793, 0.7517], ["O", 0.865, 0.5043, 0.6854], ["O", 0.7986, 0.8739, 0.7428], ["O", 0.2159, 0.3842, 0.5276], ["O", 0.7491, 0.8744, 0.6307], ["Hf", 0.3022, 0.5483, 0.5696], ["O", 0.0875, 0.2207, 0.7841], ["O", 0.5585, 0.0417, 0.3718], ["Hf", 0.5932, 0.9926, 0.5208], ["O", 0.3162, 0.4425, 0.6287], ["Hf", 0.5625, 0.7947, 0.6252], ["O", 0.5993, 0.8463, 0.5482], ["Hf", 0.3329, 0.1308, 0.8414], ["O", 0.5847, 0.9007, 0.712], ["Hf", 0.0129, 0.0606, 0.8336], ["Hf", 0.7691, 0.7744, 0.3745], ["O", 0.8138, 0.2364, 0.3937], ["Hf", 0.0998, 0.0992, 0.7172], ["O", 0.7069, 0.5917, 0.3774], ["O", 0.092, 0.4485, 0.7172], ["Hf", 0.1856, 0.4086, 0.3173], ["Hf", 0.4631, 0.7007, 0.741], ["O", 0.4134, 0.9431, 0.512], ["O", 0.4974, 0.3028, 0.3906], ["O", 0.5305, 0.3675, 0.6077], ["O", 0.7518, 0.0985, 0.637], ["Hf", 0.7097, 0.962, 0.7763], ["O", 0.603, 0.7656, 0.7988], ["O", 0.5132, 0.835, 0.4546], ["O", 0.9847, 0.1006, 0.4842], ["O", 0.8904, 0.5157, 0.5659], ["O", 0.7456, 0.1372, 0.7386], ["O", 0.0454, 0.9816, 0.7755], ["O", 0.8777, 0.3201, 0.5098], ["O", 0.3242, 0.7073, 0.7744], ["Hf", 0.895, 0.1918, 0.4599], ["O", 0.4208, 0.061, 0.6428], ["Hf", 0.1289, 0.9002, 0.4068], ["O", 0.7048, 0.5827, 0.6334], ["O", 0.1371, 0.0749, 0.3659], ["O", 0.5023, 0.6267, 0.5798], ["Hf", 0.6205, 0.4692, 0.4314], ["H", 0.7939, 0.2678, 0.2208], ["H", 0.3479, 0.6617, 0.3291], ["H", 0.744, 0.0334, 0.2817], ["H", 0.301, 0.3996, 0.2222], ["H", 0.4071, 0.0169, 0.9062], ["H", 0.5411, 0.9851, 0.8456], ["H", 0.3632, 0.3724, 0.859], ["H", 0.2871, 0.896, 0.8114]]}, "definitions": "The barrier for holes is the channel's valence edge less the insulator's, and that for electrons is the insulator's conduction edge less the channel's. By our own rule, the glass's valence edge passes over one filled level for every 20 anions, which in oxides usually puts it 0.2 to 0.7 eV under the highest, and with nitrogen can put it further. Its conduction edge passes over up to as many empty levels that are spread over fewer than ten atoms.", "run_times": ["r²SCAN and HSE06 on the channel in our DFT code, 2 runs (3 to 12 atoms): 17 to 235 s each on 16 vCPUs (AMD EPYC, Intel Xeon).", "melt, quench and vibrations of the glass with PET-MAD, 6 runs (99 atoms): 858 to 1,550 s each on 4 vCPUs (AMD EPYC, Intel Xeon).", "r²SCAN relaxation of the glass in our DFT code, 6 runs (99 atoms): 121 to 575 s each on 16 vCPUs (AMD EPYC, Intel Xeon).", "levels of the glass in our DFT code, once with HSE06 and twice with dielectric-dependent PBE0, 6 runs (99 atoms): 457 to 883 s each on 16 vCPUs (AMD EPYC, Intel Xeon).", "melt and quench of the film with PET-MAD, 16 runs (147 atoms): 1,958 to 2,576 s each on 4 vCPUs (AMD EPYC).", "relaxation of the sheet on the film with PET-MAD and D3, 16 runs (183 atoms): 486 to 861 s each on 4 vCPUs (AMD EPYC).", "r²SCAN+rVV10 relaxation of the stack in our DFT code, 16 runs (183 atoms): 149 to 481 s each on 16 vCPUs (AMD EPYC, Intel Xeon)."]}